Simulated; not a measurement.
{"formula": "Cs3AgCr2O8", "space_group": "P-3m1", "property": "relaxed structure and formation energy", "method": {"name": "r²SCAN", "program": "dft", "known_error": "On oxides and halides in our tests, it missed measured formation enthalpies by 0.07 eV per atom and volumes by 1% on average. Its competing phases and elements may have used any of our builds. Put on one zero, their energies agreed within 0.13 meV per atom in nine of ten, but about one magnetic run in fifty ended in another state."}, "notes": ["The hull is built from a list of measured and predicted phases of these elements, in the same method. Most of those were relaxed by a learned potential and then loosely by DFT, which in a few left the potential's cell as it was.", "In our tests the cohesive energies of 22 transition metals missed by 0.4 eV per atom on average, and a compound carries its elements' errors in proportion.", "A label such as Cs1 counts that element's sites, in the structure's order.", "The formation energy is relative to bcc Cs, fcc Ag, antiferromagnetic bcc Cr and O₂ molecules.", "Our list of phases has no other structure of this formula, so none was compared.", "In a chromate or an alkali metal's vanadate, the gap in r²SCAN can be too wide, as four were by 15 to 23% in our tests."], "structure": {"cell": {"a": 6.144, "c": 8.115}, "sites": [["Cs", "1a", 0, 0, 0], ["Cs", "2d", "1/3", "2/3", 0.3255], ["Ag", "1b", 0, 0, 0.5], ["Cr", "2d", "1/3", "2/3", 0.7571], ["O", "2d", "1/3", "2/3", 0.9569], ["O", "6i", 0.187, 0.813, 0.6876]], "relaxed_in": "r²SCAN", "before_relaxation": {"source": "a guess, made by putting other elements into a known structure and scaling its cell", "space_group": "P-3m1", "cell": {"a": 6.218, "c": 8.114}, "sites": [["Cs", "1a", 0, 0, 0], ["Cs", "2d", "1/3", "2/3", 0.3295], ["Ag", "1b", 0, 0, 0.5], ["Cr", "2d", "1/3", "2/3", 0.7675], ["O", "2d", "1/3", "2/3", 0.9751], ["O", "6i", 0.1833, 0.8167, 0.6948]]}}, "values": {"formation_energy_eV_per_atom": -1.91, "energy_above_hull_meV_per_atom": 9, "cohesive_energy_eV_per_atom": 4.38, "band_gap_eV": 2.89, "gap_is_direct": false, "least_direct_gap_eV": 2.92, "density_g_per_cm3": 4.62, "volume_Å3_per_atom": 18.95, "magnetic_order": "none", "dimensions_of_bonding": 3, "is_polar": false, "nearest_neighbours_Å": {"Cr–O": 1.62, "Ag–O": 2.51, "Cs–O": 2.99}, "neighbours": {"Cs1": "12 O (6 at 3.22 and 6 at 3.56 Å)", "Cs2": "10 O (1 at 2.99, 6 at 3.08 and 3 at 3.33 Å)", "Ag": "6 O at 2.51 Å [AgO₆ octahedron, angles 87 to 93°]", "Cr": "4 O (1 at 1.62 and 3 at 1.66 Å) [CrO₄ tetrahedron]", "O1": "1 Cr at 1.62 Å and 4 Cs (1 at 2.99 and 3 at 3.56 Å)", "O2": "1 Cr at 1.66 Å, 1 Ag at 2.51 Å (Cr–O–Ag 163°) and 4 Cs (2 at 3.08, 1 at 3.22 and 1 at 3.33 Å)"}, "shortest_distances_of_other_pairs_Å": {"Cs–Cr": 3.5, "Cs–Ag": 3.82}, "lowest_mixture_of_other_formulas": [{"formula": "Cs2CrO4", "space_group": "Pnma", "share_of_atoms": 0.75, "formation_energy_eV_per_atom": -2.168, "structure_is_from": "the Materials Project"}, {"formula": "Ag2CrO4", "space_group": "Pnma", "share_of_atoms": 0.25, "formation_energy_eV_per_atom": -1.17, "structure_is_from": "the Materials Project"}], "energy_above_that_mixture_meV_per_atom": 9}, "notes_on_the_results": {"notes": ["DFT reaches this structure both by itself and after a learned potential has taken the relaxation's first steps. No distortion of lower symmetry was looked for, except any that an order of spins or orbitals brings, so the crystal may be unstable against one.", "Through its 6 O, Ag shares corners with 6 Cr. Through its 4 O, Cr shares corners with 3 Ag. That count leaves out Cs.", "No moments survive from a start with parallel spins.", "The band gap is indirect, from A to K. The least direct gap lies at M."]}, "run_times": {"relaxation_and_ground_state": ["The learned potential PET-OMat, first guess at the structure, which DFT may not use (14 atoms): 10 s on 4 vCPUs (Intel Xeon).", "r²SCAN single point, 3 runs (14 atoms): from 10 s to 17 s (both of those: 36 k-points, spin-polarised) on 4 vCPUs (Intel Xeon), summing to 41 s.", "r²SCAN relaxation, 2 runs (14 atoms, 36 k-points): 19 s (5 steps) and 21 s (6 steps) on 4 vCPUs (Intel Xeon).", "r²SCAN single point with band energies, 2 runs (14 atoms, 36 k-points): 17 s (bands at 38 k-points) and 30 s (bands at 47 k-points) on 4 vCPUs (Intel Xeon).", "Together these used 9.2 vCPU-minutes."]}}